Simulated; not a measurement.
{"material": "amorphous Ge₁₃S₄₉Se₂₇Te₁₁", "nominal_atomic_percent": {"Ge": 13.0, "S": 49.0, "Se": 27.0, "Te": 11.0}, "how_its_cells_were_made": "A learned potential (a NEP) cooled 6 melts of about 100 atoms (starting temperature 1200 K) at 0.7 K/ps, under 0.3 GPa, and another, PET-MAD, annealed them. VASP, in r²SCAN+rVV10 without spin, then relaxed each glass's atoms and volume at 0 K. The melts were cooled under a load, which was chosen to bring six trial glasses near their measured densities. So fast a quench leaves more disorder than a real glass has, and the composition may really crystallise or unmix.", "cell": "Number 2 of 6. One cell's values scatter about the glass's.", "atoms_in_the_cell": {"Ge": 13, "S": 49, "Se": 27, "Te": 11}, "structure": {"method": "A learned potential's quench, last relaxed in r²SCAN+rVV10 by our DFT code.", "cubic_cell_side_angstrom": 14.528, "positions_angstrom": {"Ge": [[14.28, 10.44, 2.39], [1.66, 3.86, 11.67], [14.09, 5.13, 13.21], [4.08, 12.38, 13.17], [6.63, 9.8, 12.56], [11.03, 9.58, 7.0], [11.35, 12.52, 6.84], [11.22, 4.13, 3.64], [3.75, 14.24, 1.78], [14.5, 8.65, 14.16], [13.46, 1.77, 12.32], [7.26, 14.25, 2.1], [13.62, 8.34, 4.79]], "S": [[12.53, 9.25, 3.09], [0.05, 5.28, 11.03], [8.33, 11.06, 12.99], [12.02, 11.03, 8.4], [10.86, 2.2, 6.74], [7.23, 9.49, 4.42], [9.09, 8.77, 7.77], [12.79, 10.11, 14.03], [12.64, 3.46, 13.49], [5.36, 14.36, 7.32], [5.84, 8.2, 9.51], [10.51, 14.19, 1.31], [9.06, 5.92, 1.85], [12.27, 7.78, 6.48], [2.54, 0.14, 3.59], [13.12, 3.61, 2.59], [10.3, 12.86, 2.8], [7.51, 2.44, 5.72], [9.95, 2.73, 0.93], [10.68, 11.01, 5.34], [1.44, 8.48, 12.5], [9.52, 2.84, 2.9], [1.24, 9.08, 1.42], [0.8, 2.47, 5.53], [10.63, 5.74, 9.3], [6.0, 10.06, 10.37], [11.86, 1.43, 10.77], [12.1, 13.97, 10.27], [0.95, 9.49, 5.31], [0.94, 5.07, 7.51], [6.54, 3.85, 9.0], [5.6, 5.08, 6.19], [1.68, 3.18, 7.27], [1.95, 11.83, 7.77], [8.39, 12.35, 8.2], [3.63, 4.05, 10.64], [5.91, 13.71, 13.26], [12.55, 1.19, 7.28], [10.79, 6.25, 2.93], [6.97, 4.23, 4.9], [3.56, 0.47, 8.16], [6.71, 5.61, 7.81], [13.24, 0.0, 13.65], [5.47, 12.91, 2.24], [9.59, 13.8, 7.45], [14.17, 6.23, 4.21], [3.93, 7.53, 9.89], [1.0, 1.73, 11.43], [3.88, 11.19, 7.69]], "Se": [[4.73, 10.24, 13.93], [6.43, 2.01, 2.27], [5.94, 0.83, 10.23], [0.67, 11.47, 4.31], [3.21, 12.62, 10.98], [12.94, 14.02, 5.89], [13.02, 1.4, 2.9], [8.61, 13.87, 0.19], [4.12, 6.04, 11.53], [9.62, 4.91, 0.0], [2.4, 13.08, 0.21], [4.55, 11.46, 5.56], [8.61, 13.79, 4.01], [1.71, 4.45, 13.98], [13.03, 6.8, 14.44], [9.9, 4.17, 10.69], [8.27, 0.91, 10.42], [4.49, 1.84, 0.96], [5.27, 1.13, 12.49], [2.4, 6.48, 6.65], [5.02, 9.37, 4.64], [13.49, 11.87, 0.69], [7.14, 7.54, 13.14], [1.96, 13.98, 7.08], [11.8, 7.2, 10.45], [10.33, 8.82, 11.32], [11.36, 4.24, 6.03]], "Te": [[0.76, 12.19, 11.49], [5.7, 0.88, 5.17], [2.37, 2.72, 3.69], [0.03, 0.56, 1.11], [10.8, 12.56, 11.72], [8.36, 7.81, 5.69], [7.45, 4.77, 11.0], [8.22, 12.83, 10.7], [0.37, 9.62, 10.68], [2.01, 6.1, 4.13], [9.61, 7.91, 13.6]]}}, "density": {"method": "The volume that VASP's r²SCAN+rVV10 gave after the learned potential's quench.", "known_error": "It was about 4% under the measured density in 32 chalcogenide glasses and films.", "g_per_cm3": 3.28}, "thermal_conductivity": {"method": "Calculated by the harmonic theory of Allen and Feldman, in r²SCAN+rVV10 without spin, by our plane-wave PAW DFT code. That relaxed the cell's atoms again at its volume, to 0.003 eV/Å, and found its force constants by perturbation theory, at 300 eV and Γ. They were interpolated to 4×4×4 wavevectors, with the long-ranged forces of the Born charges. A mode's diffusivity sums its couplings to the others by the heat flux, and we gave that sum's delta function a Gaussian's standard deviation of 0.49 meV, which is four spacings of the lower half of the modes. The modes have Bose–Einstein statistics, and the structure is frozen at every temperature. Anharmonicity, the long free paths of sound waves, any electrons' heat and a film's interfaces are left out.", "known_error": "It usually reads low, and it failed its check on changes. For about 35 chalcogenide glasses and films at room temperature, it gave a median of about 0.75 of the measured value, and 0.6 to 1.15 for eight in ten. Most bulk selenides read about 0.7, as did Ge₂Sb₂Te₅, the best-measured film, while one laboratory's films and two Te-rich glasses mostly read high. It followed the changes among bulk Ge–Ga–Se glasses, but among like tellurides it did worse than assuming none. Other temperatures are unchecked, and many such glasses soften or crystallise below 600 K.", "at_300_k_w_per_m_k": 0.119, "along_x_y_and_z_at_300_k_w_per_m_k": [0.114, 0.143, 0.101], "by_temperature_w_per_m_k": {"100 K": 0.108, "150 K": 0.114, "200 K": 0.117, "250 K": 0.118, "300 K": 0.119, "400 K": 0.12, "500 K": 0.121, "600 K": 0.121}}, "dielectric_response": {"method": "Perturbation theory in r²SCAN+rVV10 by our DFT code, on one shifted k-point, with the ions' part from the harmonic modes at Γ. One soft mode can dominate that part in a cell.", "known_error": "These weren't checked against measurements, and defect levels in a quenched cell's gap can inflate them. In 99 chalcogenide cells the electronic constant was a median 6% above that of a method in VASP, and the static one 9%.", "electronic_dielectric_constant": 5.66, "static_dielectric_constant": 7.72, "mean_born_charges_e": {"Ge": 2.49, "S": -0.7, "Se": -0.32, "Te": 0.98}}, "run_times": ["r²SCAN+rVV10 relaxation, perturbation theory with a field and Allen–Feldman sums in our DFT code (100 atoms): 761 s on 16 vCPUs (AMD EPYC)."]}